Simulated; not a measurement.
{"formula": "Au2Zn7", "space_group": "P-3m1", "property": "plasma frequency and Fermi velocity", "method": {"name": "r²SCAN", "program": "The DFT code and BoltzTraP2 26.3.1", "known_error": "In our tests on 28 metals, its plasma frequencies missed the measured ones by 13% in the median and were mostly too high, most of all in the magnets Fe and FeSn, at 1.7 and 2.6 times the measured."}, "notes": ["BoltzTraP2 interpolated the bands from 493 irreducible k-points. The sums over the Fermi surface are at 300 K, without spin–orbit coupling. The plasma frequency is Drude's, unscreened. All electrons are taken to have one mean free path λ, which isn't calculated. Correlations that make electrons heavier are left out."], "structure": {"cell": {"a": 4.375, "c": 8.027}, "sites": [["Au", "2d", "1/3", "2/3", 0.2247], ["Zn", "1a", 0, 0, 0], ["Zn", "2c", 0, 0, 0.3362], ["Zn", "2d", "1/3", "2/3", 0.5571], ["Zn", "2d", "1/3", "2/3", 0.8913]], "relaxed_in": "r²SCAN", "starting_structure": "a calculated one from the Alexandria database"}, "values": {"plasma_frequency_eV": 8.04, "rms_fermi_velocity_1e5_m_per_s": 13.7, "resistivity_times_mean_free_path_1e-16_ohm_m2": 11.0, "lowest_plasma_frequency_eV": 7.53, "highest_plasma_frequency_eV": 8.28, "resistivity_times_mean_free_path_along_best_axis_1e-16_ohm_m2": 10.6, "resistivity_times_mean_free_path_along_worst_axis_1e-16_ohm_m2": 12.1}, "ground_state": {"method": "r²SCAN", "program": "dft", "energy_above_hull_meV_per_atom": 91, "magnetic_order": "none"}, "notes_on_the_results": {"notes": ["The plasma frequency is 8.28 eV in the ab plane and 7.53 along c, with a root mean square of 8.04. On their own k-mesh, these sums have 0.19 states per eV and atom at the Fermi level.", "The resistivity times λ is 10.6 × 10⁻¹⁶ Ω m² in the ab plane and 12.1 along c, with a harmonic mean of 11.0."]}, "run_times": {"this_property": ["r²SCAN single point with band energies (9 atoms, 405 k-points, bands at 76 k-points): 10 s on 4 vCPUs (Intel Xeon).", "r²SCAN single point with band energies, 4 runs (9 atoms, 405 k-points): from 6 s (bands at 493 k-points) to 21 s (bands at 320 k-points) on 16 vCPUs, summing to 43 s.", "BoltzTraP2, band interpolation and Boltzmann transport, 3 runs (9 atoms, 8 bands): from 24 s (76 irreducible k-points) to 26 s (493 irreducible k-points) on 4 vCPUs (AMD EPYC), summing to 75 s.", "Together these used 17 vCPU-minutes."]}}